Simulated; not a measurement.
{"formula": "Ga2TiO5", "space_group": "C2/c", "property": "Bader charges", "method": {"name": "r²SCAN, with Bader's analysis of the density", "program": "our DFT code", "known_error": "In our tests on over 100 crystals, our DFT code's and VASP's mean charges of an element differed by 0.01 e in the median, and by about 0.3 e at most, in perchlorates, where our DFT code's match a calculation with all the electrons."}, "notes": ["A Bader charge is not an oxidation state: in a salt it's usually smaller, and in an alloy it also counts how the atoms share the space.", "Our own script averages the atoms' charges, and gives any maximum of the density on a bond between two like atoms of a non-metal or metalloid to those atoms.", "The remaining notes are on the crystal's structure and ground state.", "The gap in r²SCAN is typically 20 to 30% too narrow, by our tests."], "caution": "The crystal's structure or ground state is in some doubt; see the notes after the results.", "structure": {"cell": {"a": 9.965, "b": 4.98, "c": 6.964, "beta": 110.38}, "sites": [["Ga", "8f", 0.1367, 0.4977, 0.2265], ["Ti", "4a", 0, 0, 0], ["O", "4e", 0, 0.8021, 0.25], ["O", "8f", 0.0855, 0.3348, 0.4497], ["O", "8f", 0.185, 0.1546, 0.1494]], "relaxed_in": "r²SCAN", "starting_structure": "a calculated one from the Alexandria database"}, "values": {"mean_charges_e": {"Ga": 2.02, "Ti": 2.38, "O": -1.28}, "mean_basin_volumes_Å3": {"Ga": 7.2, "Ti": 6.8, "O": 12.0}}, "ground_state": {"method": "r²SCAN", "program": "our DFT code", "energy_above_hull_meV_per_atom": 64, "magnetic_order": "none"}, "notes_on_the_results": {"notes": ["The remaining notes are on the crystal's structure and ground state.", "Another structure of this formula, one from the Materials Project in space group P2_1, lies 24 meV per atom below the crystal."]}, "run_times": {"this_property": ["Our DFT code, r²SCAN single point with Bader charges (16 atoms, 240 k-points): 13 s on 16 vCPUs (AMD EPYC)."]}}